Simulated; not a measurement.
{"formula": "La2Ag2In", "space_group": "Cmmm", "property": "electric field gradients and quadrupole couplings", "method": {"name": "r²SCAN", "program": "dft", "known_error": "In our tests on 74 crystals, 83 quadrupole couplings of various elements lay typically 10% from the measured ones, and within 25% four times in five, though small ones can be far off."}, "notes": ["The gradients are for atoms at rest. Vzz is the tensor's principal value of largest size. A coupling is the size of eQVzz/h, for the isotope's tabulated quadrupole moment Q (Stone, IAEA, INDC(NDS)-0833, 2021).", "Spin–orbit coupling is left out, which can move the gradients at and beside In. In our tests it moved some heavy elements' by next to nothing, and Bi's in Bi₂Se₃ by over half."], "caution": "Some of these results are doubtful; see the notes after them.", "structure": {"cell": {"a": 4.739, "b": 15.21, "c": 3.709}, "sites": [["La", "4i", 0, 0.1196, 0], ["Ag", "4j", 0, 0.3007, 0.5], ["In", "2c", 0.5, 0, 0.5]], "relaxed_in": "r²SCAN", "starting_structure": "a guess, made by putting other elements into another crystal's structure, and relaxing or resizing it with learned potentials"}, "values": {"sites": {"La": {"Vzz_1e21_V_per_m2": -6.0, "asymmetry": 0.81, "isotope": "139La", "quadrupole_coupling_size_MHz": 29.9, "highest_NQR_line_MHz": 5.95}, "Ag": {"Vzz_1e21_V_per_m2": 10.9, "asymmetry": 0.2}, "In": {"Vzz_1e21_V_per_m2": 12.3, "asymmetry": 0.62, "Vzz_axis": "along c", "isotope": "115In", "quadrupole_coupling_size_MHz": 229, "highest_NQR_line_MHz": 37.0}}}, "ground_state": {"method": "r²SCAN", "program": "dft", "energy_above_hull_meV_per_atom": 0, "magnetic_order": "none"}, "notes_on_the_results": {"notes": ["By Löwdin's projections, In's p orbital along the axis of Vzz holds 0.66 electrons, and the two across it 0.87 each on average. These counts move charge from anions to cations, so they compare only between sites with like neighbours, and to about 0.03 electron. In our tests such counts followed large changes of a gradient, but not always those of about 10%.", "At La and Ag, a coarser mesh of k-points may change the gradient by up to a quarter, or by 0.04 × 10²¹ V/m² where it is small.", "Where the asymmetry is near 1, Vzz's sign and axis say little.", "The remaining notes are on the crystal's structure and ground state.", "Learned potentials relaxed some other structures of this formula and put them higher, and DFT didn't calculate them, so one may still be lower."]}, "run_times": {"this_property": ["r²SCAN single point with electric field gradients (5 atoms, 3,072 k-points): 17 s on 16 vCPUs (AMD EPYC).", "r²SCAN single point with electric field gradients (5 atoms, 1,404 k-points): 30 s on 4 vCPUs (AMD EPYC).", "r²SCAN single point (5 atoms, 672 k-points): 25 s on 4 vCPUs (AMD EPYC).", "Together these used 8.2 vCPU-minutes."]}}